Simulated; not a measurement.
{"formula": "Ca3Pm2UN6", "space_group": "C2/m", "property": "relaxed structure and formation energy", "method": {"name": "r²SCAN", "program": "Our DFT code, and our DFT code for spin–orbit coupling", "known_error": "On compounds of Pa to Cm in our tests, with or without rVV10, it missed over 50 measured formation enthalpies by 0.07 to 0.08 eV per atom and 147 volumes by 2.2% on average. Its competing phases and elements may have used any of our builds. Put on one zero, their energies agreed within 0.13 meV per atom in nine of ten, but about one magnetic run in fifty ended in another state."}, "notes": ["A learned potential took the relaxation's first steps, and DFT finished it. No distortion of lower symmetry was looked for, except any that an order of spins or orbitals brings, so the crystal may be unstable against one.", "The values with spin–orbit coupling rest on a further run, with no atom moved. All the others leave it out. With Pa to Cm we haven't tested the coupling's effect on the formation energy against measurement, and it can differ much between functionals and between programs.", "The hull is built from a list of measured and predicted phases of these elements, in the same method. Most of those were relaxed by a learned potential and then loosely by DFT, which in a few left the potential's cell as it was.", "The density takes Pm's mass number as 145.", "A label such as Ca1 counts that element's sites, in the structure's order.", "Our list of phases has no other structure of this formula, so none was compared.", "Pm is calculated as trivalent, with its 4f electrons held in the core, so their moment and levels are left out. Its PAW file is pslibrary's, regenerated with an added f projector that was set by agreement with VASP.", "In our tests against measurement, r²SCAN bound U₂N₃ too strongly, by 0.12 to 0.15 eV per atom, though it had UN's formation energy right.", "The gap in r²SCAN is typically 20 to 30% too narrow, by our tests.", "With spin–orbit coupling a gap in r²SCAN is usually too narrow, so it needn't be nearer the real one than the gap without."], "structure": {"cell": {"a": 6.137, "b": 10.635, "c": 6.073, "beta": 109.79}, "sites": [["Ca", "2a", 0, 0, 0], ["Ca", "4g", 0, 0.3367, 0], ["Pm", "4h", 0, 0.1671, 0.5], ["U", "2d", 0, 0.5, 0.5], ["N", "4i", 0.2734, 0, 0.7172], ["N", "8j", 0.2253, 0.3493, 0.7244]], "relaxed_in": "r²SCAN", "before_relaxation": {"source": "a calculated one from the Alexandria database", "space_group": "C2/m", "cell": {"a": 6.16, "b": 10.675, "c": 6.102, "beta": 109.78}, "sites": [["Ca", "2a", 0, 0, 0], ["Ca", "4g", 0, 0.3367, 0], ["Pm", "4h", 0, 0.1671, 0.5], ["U", "2d", 0, 0.5, 0.5], ["N", "4i", 0.2727, 0, 0.7165], ["N", "8j", 0.225, 0.3491, 0.7232]]}}, "values": {"formation_energy_eV_per_atom": -1.563, "energy_above_hull_meV_per_atom": 1, "band_gap_eV": 1.56, "gap_is_direct": false, "least_direct_gap_eV": 1.61, "density_g_per_cm3": 6.52, "volume_Å3_per_atom": 15.54, "magnetic_order_without_4f_moments": "none", "formation_energy_with_spin_orbit_eV_per_atom": -1.584, "band_gap_with_spin_orbit_eV": 1.45, "least_direct_gap_with_spin_orbit_eV": 1.57, "dimensions_of_bonding": 3, "is_polar": false, "nearest_neighbours_Å": {"U–N": 2.22, "Pm–N": 2.49, "Ca–N": 2.51}, "neighbours": {"Ca1": "6 N (4 at 2.51 and 2 at 2.78 Å) [CaN₆ octahedron, uneven bonds, angles 79 to 101°]", "Ca2": "6 N (4 at 2.51 and 2 at 2.76 Å) [CaN₆ octahedron, uneven bonds, angles 79 to 97°]", "Pm": "6 N (2 at 2.49, 2 at 2.50 and 2 at 2.51 Å), 6 Ca (2 at 3.51, 2 at 3.52 and 2 at 3.53 Å), 3 Pm (2 at 3.54 and 1 at 3.55 Å) and 3 U (1 at 3.54 and 2 at 3.55 Å) [PmN₆ octahedron, angles 77 to 97°]", "U": "6 N (2 at 2.22 and 4 at 2.25 Å), 6 Ca (4 at 3.50 and 2 at 3.51 Å) and 6 Pm (2 at 3.54 and 4 at 3.55 Å) [UN₆ octahedron]", "N1": "1 U at 2.22 Å, 2 Pm at 2.49 Å and 3 Ca (2 at 2.51 and 1 at 2.78 Å)", "N2": "1 U at 2.25 Å, 2 Pm at 2.50 and 2.51 Å and 3 Ca (2 at 2.51 and 1 at 2.76 Å)"}, "shortest_distances_of_other_pairs_Å": {"Ca–Ca": 3.47}, "lowest_mixture_of_other_formulas": [{"formula": "Ca3UN4", "space_group": "P2/c", "share_of_atoms": 0.667, "formation_energy_eV_per_atom": -1.511, "structure_is_by_analogy": true}, {"formula": "PmN", "space_group": "Fm-3m", "share_of_atoms": 0.333, "formation_energy_eV_per_atom": -1.671, "structure_is_from": "the Materials Project"}], "energy_above_that_mixture_meV_per_atom": 1}, "notes_on_the_results": {"notes": ["Through its 6 N, each Ca shares edges with 6 Ca, 4 Pm and 2 U, and corners with 4 Pm and 2 U. Through its 6 N, Pm shares edges with 6 Ca, 3 Pm and 3 U, and corners with 6 Ca. Through its 6 N, U shares edges with 6 Ca and 6 Pm, and corners with 6 Ca.", "The formation energy is relative to fcc Ca, double hcp Pm, α-U and N₂ molecules.", "The relaxed crystal is itself among the listed phases, one from Alexandria.", "Formation energies here have false steps from one lanthanide to the next. The energy above the hull mostly cancels these steps. These calculations overstate the lanthanides' contraction. In our r²SCAN tests against measured cells, insulators' volumes were typically 2% too large with Pr or Nd and 1 to 2% too small with Dy to Tm, against 0.5% too large with Y, La or Lu.", "Promethium and uranium have no stable isotopes, so this crystal is radioactive.", "No moments survive from a start with parallel spins.", "The band gap is indirect, from a point near k = (0.31, 0.01, −0.42) to a point near k = (0.67, 0, −0.37). The least direct gap lies at the zone-boundary point k = (0, 1, 0.5). Here k is in the reciprocal axes of the conventional cell.", "The earlier builds can't add it with PAW files that hold 4f electrons in the core. The two runs' gaps are 1.46 eV with the coupling and 1.57 eV without it, and the gap that is given adds that change to the ground state's own."]}, "run_times": {"relaxation_and_ground_state": ["The learned potential PET-OMat, first guess at the structure, which DFT may not use (12 atoms): 10 s on 4 vCPUs (AMD EPYC).", "Our DFT code, r²SCAN single point, 2 runs (12 atoms): 22 s (60 k-points, spin-polarised) and 33 s (6×6×6 k-mesh) on 4 vCPUs (Intel Xeon).", "Our DFT code, r²SCAN relaxation (12 atoms, 60 k-points, 7 steps): 94 s on 4 vCPUs (Intel Xeon).", "Our DFT code, r²SCAN single point with band energies (12 atoms, 60 k-points, bands at 96 k-points): 11 s on 16 vCPUs (Intel Xeon).", "Our DFT code, r²SCAN single point with band energies, 2 runs (12 atoms, 60 k-points): 22 s (bands at 15 k-points) and 28 s (bands at 39 k-points) on 4 vCPUs (Intel Xeon).", "Our DFT code, r²SCAN single point with band energies (12 atoms, 36 k-points, bands at 11 k-points): 16 s on 4 vCPUs (Intel Xeon).", "Our DFT code, r²SCAN+SOC single point with band energies (12 atoms, 36 k-points, bands at 11 k-points, with a search for the band edges over many further k-points): 78 s on 4 vCPUs (Intel Xeon).", "Together these used 23 vCPU-minutes."]}}